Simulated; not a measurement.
{"formula": "Lu2O3", "space_group": "R-3c", "property": "lattice thermal conductivity", "of": {"temperature_K": 600}, "method": {"name": "the phonons' Boltzmann equation with three-phonon, four-phonon and isotope scattering, and wave-like tunnelling between branches, on forces from r²SCAN", "program": "The DFT code, phono3py 4.13 and FourPhonon 1.3, with our own scripts for the force constants", "known_error": "In our test of r²SCAN near 300 K on 44 crystals that are bonded in three dimensions, it lay typically 13% above single crystals' measured values and 50% above polycrystals', and one in ten was off by a factor of 2."}, "notes": ["The conductivity is a mean over directions, for the perfect lattice as it is at 0 K, whether or not that survives to this temperature.", "The force constants were fitted to the forces in 96 randomly displaced supercells, with Born charges found by perturbation theory with r²SCAN.", "The strongest bonds set the cubic forces' share, which says little of a loosely held atom.", "The carriers' medians are weighted by the heat that each mode carries, and that of the free path needn't be the product of the other two. These medians follow whichever modes still carry the heat, so more scattering can raise them.", "Branches are counted from the lowest at each wavevector.", "The phonons' mesh has 1,089 wavevectors, and a listed mode's share of the heat is that of all its equivalent wavevectors together. The modes nearest Γ also stand for the longer waves that the mesh misses, so their shares, and those of the lowest frequencies, depend on the mesh.", "Tunnelling between branches is in the conductivity, and is left out of the shares of the heat and of the medians.", "The grains' walls are taken to scatter every phonon. The values by axis within one grain have the bulk crystal's tunnelling.", "Wavevectors q are in the reciprocal axes of the conventional cell.", "The remaining notes are on the crystal's structure and ground state.", "The gap in r²SCAN is typically 20 to 30% too narrow, by our tests."], "caution": "The crystal's structure or ground state is in some doubt; see the notes after the results.", "values": {"conductivity_W_per_m_K": 7.0, "conductivity_by_axis_W_per_m_K": {"a": 7.1, "b": 7.1, "c": 6.7}, "isotopically_pure_conductivity_W_per_m_K": 7.0, "conductivity_in_100_nm_grains_W_per_m_K": 4.2, "conductivity_by_axis_within_one_100_nm_grain_W_per_m_K": {"a": 4.3, "b": 4.3, "c": 3.9}, "frequency_below_which_heat_is_carried_in_100_nm_grains_cm-1": {"50%": 70, "90%": 163}, "percent_of_heat_by_the_lowest_three_branches_in_100_nm_grains": 65, "lattice_thermal_diffusivity_mm2_per_s": 2.4, "isochoric_heat_capacity_MJ_per_m3_K": 2.88, "heat_carriers": {"median_free_path_nm": 60, "median_speed_km_per_s": 2.6, "median_lifetime_ps": 19, "percent_of_heat_capacity_that_carries_half_the_heat": 0.55}, "frequency_below_which_heat_is_carried_cm-1": {"50%": 49, "90%": 138}, "percent_of_heat_by_frequency_cm-1": {"0 to 20": 7, "20 to 40": 32, "40 to 60": 22, "60 to 80": 14, "80 to 100": 7, "100 to 120": 6, "120 to 140": 4, "140 to 160": 3, "160 to 180": 2, "over 180": 4}, "percent_of_heat_by_branch": {"1": 21, "2": 28, "3": 29, "4": 3, "5": 3, "6": 3, "7 to 30": 13}, "modes_that_carry_the_most_heat": [{"branch": 3, "at": "q = (1/11, 0, 0)", "equivalent_wavevectors": 6, "frequency_cm-1": 34, "speed_km_per_s": 5.4, "lifetime_ps": 70, "percent_of_heat": 8.5}, {"branch": 1, "at": "q = (1/11, 0, 0)", "equivalent_wavevectors": 6, "frequency_cm-1": 17, "speed_km_per_s": 2.8, "lifetime_ps": 130, "percent_of_heat": 4.2}, {"branch": 3, "at": "q = (0, 0, 1/3)", "equivalent_wavevectors": 2, "frequency_cm-1": 35, "speed_km_per_s": 4.5, "lifetime_ps": 110, "percent_of_heat": 4.2}, {"branch": 3, "at": "q = (1/11, 0, 1/3)", "equivalent_wavevectors": 6, "frequency_cm-1": 50, "speed_km_per_s": 5.0, "lifetime_ps": 29, "percent_of_heat": 3.1}, {"branch": 2, "at": "q = (1/11, 0, 1/3)", "equivalent_wavevectors": 6, "frequency_cm-1": 26, "speed_km_per_s": 2.6, "lifetime_ps": 100, "percent_of_heat": 3.0}, {"branch": 1, "at": "q = (0, 1/11, 1/3)", "equivalent_wavevectors": 6, "frequency_cm-1": 26, "speed_km_per_s": 2.6, "lifetime_ps": 87, "percent_of_heat": 2.5}, {"branch": 3, "at": "q = (0, 1/11, 1/3)", "equivalent_wavevectors": 6, "frequency_cm-1": 48, "speed_km_per_s": 4.7, "lifetime_ps": 26, "percent_of_heat": 2.4}, {"branch": 2, "at": "q = (0, 1/11, 1/3)", "equivalent_wavevectors": 6, "frequency_cm-1": 29, "speed_km_per_s": 2.9, "lifetime_ps": 67, "percent_of_heat": 2.4}], "heat_capacity_weighted_anharmonic_linewidth_percent_of_frequency": 3.9, "cubic_forces_at_classical_thermal_displacements_percent_of_harmonic": 21, "four_phonon_percent_of_heat_carrying_phonons_scattering": 8, "tunnelling_percent_of_conductivity": 6}, "structure": {"cell": {"a": 5.631, "c": 14.852}, "sites": [["Lu", "12c", 0, 0, 0.1426], ["O", "18e", 0.2946, 0, 0.25]], "relaxed_in": "r²SCAN", "starting_structure": "a calculated one from the Alexandria database"}, "ground_state": {"method": "r²SCAN", "program": "dft", "energy_above_hull_meV_per_atom": 44, "magnetic_order": "none"}, "notes_on_the_results": {"notes": ["The conductivity would be 8% higher without four-phonon scattering, and unchanged in the relaxation-time approximation.", "Our own correction for the longest sound waves, which phono3py's mesh samples poorly, gives 14% of the conductivity.", "Tunnelling isn't calculated again for the mean values without four-phonon scattering, with one isotope of each element and in grains, but is held at 0.41 W/(m K).", "By the fitted force constants, the lowest optical mode at Γ is 112 cm⁻¹, moving the atoms mostly along c, with 100% of its kinetic energy on Lu; and the lowest mode of the waves that double the cell, at q = (0, 1/2, 1), is 73 cm⁻¹, with 93% of its kinetic energy on Lu.", "A separate calculation of its harmonic spectrum, by frozen waves, found no imaginary mode at its own wavevectors.", "The remaining notes are on the crystal's structure and ground state.", "The crystal lies 44 meV per atom above another structure of this formula, a measured one (COD 1537844) in space group Ia-3."]}, "run_times": {"this_property": ["Drawing of randomly displaced supercells: 1 s on 4 vCPUs (Intel Xeon).", "r²SCAN single point, 88 runs: from 16 s (30 atoms, 2×2×2 k-mesh) to 50 s (40 atoms, 12 k-points) on 4 vCPUs (AMD EPYC), summing to 44 min.", "r²SCAN single point, 12 runs (50 atoms): from 12 s to 17 s (both of those: 9 k-points) on 16 vCPUs (AMD EPYC), summing to 2.9 min.", "r²SCAN DFPT permittivity and Born charges with their ground state (10 atoms, 4×4×4 k-mesh, further k-points of its own for the field's response): 23 s on 4 vCPUs (AMD EPYC).", "phono3py and FourPhonon, phonon Boltzmann transport with three-phonon scattering and randomly sampled four-phonon processes, after a fit of force constants to given forces (10 atoms, 1,089 three-phonon q-points): 3.5 min on 16 vCPUs (Intel Xeon).", "Together these used 4.7 vCPU-hours."]}}